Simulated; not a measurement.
{"formula": "Ga2S3", "space_group": "Cc", "property": "the electronic and static permittivities, Born charges and optical vibrations at Γ", "method": {"name": "the dielectric response, starting from the crystal as relaxed in LDA", "program": "our DFT code", "run_in": "LDA", "as_run": ["Our DFT code calculated the response to a field and the vibrations at Γ by perturbation theory in LDA, for the relaxed crystal. The k-mesh may be coarse for the vibrations. It wasn't refined further, since a small error in their forces would change the static permittivity by under 4%."], "by_quantity": ["birefringence: LDA, of the electrons alone, at long wavelengths; in size", "refractive index: LDA, of the electrons alone, at long wavelengths"], "in_general": "Perturbation theory gives the electronic permittivity and, except in most magnets, the Born charges. Where it can't take the ground state's functional, another stands in. Harmonic vibrations give the ions' part. Against measurements, r²SCAN's electronic permittivity was typically 5% off (HSE06's 2%), at worst 31% high or 66% low, and the top frequency 3%. Across 120 crystals, r²SCAN's static permittivity was typically 4% off below 20, and 21% above. Our DFT code gives the electrons' response and force constants. A repeat uses VASP. Our own scripts take slopes where runs give only forces or Berry phases, impose symmetry and sum rules, find the modes, and apply Gonze and Lee's formulas."}, "notes": ["Our DFT code calculated the response to a field and the vibrations at Γ by perturbation theory in LDA, for the relaxed crystal. The k-mesh may be coarse for the vibrations. It wasn't refined further, since a small error in their forces would change the static permittivity by under 4%."], "values": {"electronic_permittivity": 6.57, "static_permittivity": 10.5, "refractive_index": 2.563, "birefringence": 0.052, "lowest_optical_vibration_at_Γ_in_cm⁻¹": 68, "highest_vibration_at_Γ_without_the_longitudinal_shift_in_cm⁻¹": 398, "highest_vibration_at_Γ_with_the_longitudinal_shift_in_cm⁻¹": 424}, "structure": {"cell": {"a": 10.929, "b": 6.293, "c": 6.935, "beta": 121.04}, "sites": [["Ga", "4a", 0, 0.0684, 0], ["Ga", "4a", 0.1589, 0.4038, 0.4919], ["S", "4a", 0.0221, 0.4196, 0.1067], ["S", "4a", 0.2092, 0.0833, 0.6352], ["S", "4a", 0.362, 0.3986, 0.1134]], "relaxed_in": "LDA", "starting_structure": "a measured one from the Crystallography Open Database"}, "notes_on_the_results": {"notes": ["Electronic permittivity ε∞, with the ions held: 6.55 along b, and from 6.44 to 6.71 in the plane of a and c, with a mean of 6.57. Well below the gap and above the vibrations, the mean gives a refractive index of 2.563, and the birefringence is 0.052.", "Born charges in e, as means over directions: Ga1 +2.60 (principal values +2.40, +2.49 and +2.91), Ga2 +2.58 (principal values +2.29, +2.51 and +2.92), S1 −1.81 (principal values −2.39, −2.21 and −0.81), S2 −1.61 (principal values −2.46, −1.35 and −1.01), S3 −1.76 (principal values −2.29, −2.22 and −0.77).", "Static permittivity, with the ions free and the cell held: 9.35 along b, and from 8.73 to 13.5 in the plane of a and c, with a mean of 10.5. Of the 3.95 that the ions add to the mean, 0.88 comes from the vibration at 83 cm⁻¹ (kinetic energy 65% S and 35% Ga), 0.65 from that at 307 cm⁻¹ (71% S and 29% Ga) and 0.38 from that at 68 cm⁻¹ (52% Ga and 48% S). The polar vibrations' mean frequency, weighted by what each adds and taken over inverse squares, is 122 cm⁻¹.", "Optical vibrations at Γ, without the longitudinal shift, run from 68 to 398 cm⁻¹, and number 27. The lowest one's kinetic energy is 52% Ga and 48% S, and the highest one's 77% S and 23% Ga. With the field that a long polar wave brings, the highest frequency in any direction is 424 cm⁻¹, and that vibration's kinetic energy is 71% S and 29% Ga."]}, "run_times": {"this_calculation": ["Our DFT code, LDA DFPT Γ-point phonons, permittivity and Born charges with their ground state (10 atoms, 72 k-points, 7×7×7 k-mesh for the density and further k-points of its own for the field's response): 51 s on 16 vCPUs (AMD EPYC)."]}}